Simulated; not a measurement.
{"formula": "V4SiC2S", "space_group": "P-6m2", "property": "optical response and colour of a metal", "method": {"name": "r²SCAN", "program": "dft", "known_error": "In our tests on 21 metals, its reflectance near 633 nm missed the measured one by 4 percentage points in the median, but by 19 to 28 in copper, TiN and AuAl₂, and in an earlier test by 38 in VN."}, "notes": ["The spectrum is that of independent particles, without local fields or spin–orbit coupling. The free electrons' damping isn't calculated, but taken as 0.1 eV. The transitions between bands are smeared by 0.1 eV, and their lifetimes, which would smooth peaks and dips, are left out.", "A reflectance is a flat surface's at normal incidence, and the colour is that of its mirror reflection in daylight. They and ε are means over polarisations. The film is free-standing and has that mean ε, and the sunlight is AM1.5G. The sphere is far smaller than the wavelength, and a value for a range is a mean over photon energy.", "The lowest plasmon is taken as the first energy at which ε₁ rises through zero with an ε₂ under 2, or under 5 if that zero is sharp. The strongest peak of energy loss can lie far higher. Over 8 eV ε₁ often grazes zero, so the plasmon can be many eV wide, and another zero could have counted. Its energy hasn't been tested against measurement."], "values": {"unscreened_plasma_energy_of_free_electrons_eV": 3.85, "least_unscreened_plasma_energy_over_polarisations_eV": 3.51, "polarisation_of_plasmon_and_onset": "across c", "lowest_plasmon_eV": 22.73, "interband_onset_eV": null, "reflectance_percent": {"450 nm": 43, "550 nm": 53, "633 nm": 57, "650 nm": 56}, "permittivity_at_633_nm": {"ε1": -4.3, "ε2": 19}, "interband_ε2": {"0.5 eV": 70, "0.75 eV": 43, "1 eV": 53, "1.25 eV": 45, "1.5 eV": 25, "2 eV": 18, "3 eV": 12, "5 eV": 13}, "plasmonic_quality_−ε1/ε2_at_633_nm": 0.22, "colour_CIELAB": {"L*": 78, "a*": -2, "b*": 10, "C*": 10}, "sunlight_absorbed_by_an_opaque_piece_percent": 41, "daylight_through_a_10_nm_film_percent": 28, "width_of_hyperbolic_range_eV": 0.0, "absorption_of_a_small_sphere_in_water_um2_per_um3": {"400 to 700 nm": 16, "700 to 1350 nm": 4.8}, "mean_interband_ε2_from_800_to_2500_nm": 45}, "structure": {"cell": {"a": 3.042, "c": 11.185}, "sites": [["V", "2g", 0, 0, 0.3526], ["V", "2h", "1/3", "2/3", 0.1634], ["Si", "1a", 0, 0, 0], ["C", "2i", "2/3", "1/3", 0.2568], ["S", "1d", "1/3", "2/3", 0.5]], "relaxed_in": "r²SCAN", "starting_structure": "a calculated one from the Open Quantum Materials Database"}, "ground_state": {"method": "r²SCAN", "program": "dft", "energy_above_hull_meV_per_atom": 106, "magnetic_order": "none"}, "notes_on_the_results": {"notes": ["The free electrons' plasma energy is 3.85 eV (4.0 across c and 3.5 along c). The plasmon is given for light polarised across c, where the crystal conducts best. That polarisation's ε₁ first rises through zero at 0.72 eV, but with an ε₂ of 39 that is too damped to count as a plasmon. The lowest zero that is sharp, or has little loss, is the plasmon at 22.73 eV.", "Up to 8 eV, the mean ε₂ of the transitions between bands has a local peak of 17 at 5.5 eV. For light polarised across c, the ε₂ of the transitions between bands is already over 1 at 0.3 eV, the lowest energy that is looked at, so no onset is given. A clear window, in which it stays under 1 just above the plasmon, is looked for only where the plasmon lies under 5 eV.", "At 633 nm, by axis, ε is 2.1 + 17i across c and −17 + 24i along c. Depending on the polarisation, it reflects 49% across c and 72% along c, a contrast of 23 points.", "The absorption of a small sphere of it in water has no strong, clear peak between 0.5 and 5 eV. The sphere's plasmon needs ε₁ near −3.5 and a small ε₂.", "From 1.79 eV to 2.96 eV, ε₁ is negative for one polarisation and positive for another, and that is the widest of several such stretches. But to count as hyperbolic it has to be larger in size than ε₂ in both, and no such range is 0.05 eV wide. Within that stretch it comes nearest at 2.20 eV, where ε is 4.9 + 16i across c and −9.3 + 14i along c."]}, "run_times": {"this_property": ["r²SCAN single point with independent-particle optics (8 atoms, 784 k-points, 88 bands, k·p interpolation between the k-points): 62 s on 4 vCPUs (AMD EPYC)."]}}